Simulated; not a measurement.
{"formula": "CeCo9Si4", "space_group": "I4/mcm", "property": "plasma frequency and Fermi velocity", "method": {"name": "r²SCAN", "program": "The DFT code and BoltzTraP2 26.3.1", "known_error": "In our tests on 28 metals, its plasma frequencies missed the measured ones by 13% in the median and were mostly too high, most of all in the magnets Fe and FeSn, at 1.7 and 2.6 times the measured."}, "notes": ["The sums over the Fermi surface are at 300 K, without spin–orbit coupling. The plasma frequency is Drude's, unscreened. All electrons are taken to have one mean free path λ, which isn't calculated. Correlations that make electrons heavier are left out.", "These are the figures of the magnetic order that is given, and can change much with that order.", "Where Ce's 4f states lie at the Fermi level, their correlation can make the real velocity and plasma frequency far lower.", "The remaining notes are on the crystal's structure and ground state.", "r²SCAN leaves the 4f electron of trivalent Ce at the Fermi level, which can make an insulator a metal. A partly filled 4f shell has several states in r²SCAN, and a calculation can end in one that is up to 0.1 eV per atom above the lowest.", "r²SCAN can give a metal moments that are too large, or that the real one lacks, and can choose the wrong order."], "caution": "Some of these results are doubtful; see the notes after them.", "values": {"plasma_frequency_eV": 1.96, "rms_fermi_velocity_1e5_m_per_s": 2.26, "resistivity_times_mean_free_path_1e-16_ohm_m2": 32.6, "lowest_plasma_frequency_eV": 1.87, "highest_plasma_frequency_eV": 2.13, "resistivity_times_mean_free_path_along_best_axis_1e-16_ohm_m2": 28.8, "resistivity_times_mean_free_path_along_worst_axis_1e-16_ohm_m2": 34.9, "spin_polarisation_of_current_percent": 98}, "structure": {"cell": {"a": 7.685, "c": 11.585}, "sites": [["Ce", "4a", 0, 0, 0.25], ["Co", "4d", 0, 0.5, 0], ["Co", "16k", 0.0678, 0.1966, 0], ["Co", "16l", 0.1293, 0.6293, 0.3191], ["Si", "16l", 0.1676, 0.6676, 0.1235]], "relaxed_in": "r²SCAN", "starting_structure": "a calculated one from the Materials Project"}, "ground_state": {"method": "r²SCAN", "program": "dft", "energy_above_hull_meV_per_atom": 0, "magnetic_order": "ferromagnetic", "kind_of_order_is_decided_in_this_method": false}, "notes_on_the_results": {"notes": ["The plasma frequency is 1.87 eV in the ab plane and 2.13 along c, with a root mean square of 1.96.", "The resistivity times λ is 34.9 × 10⁻¹⁶ Ω m² in the ab plane and 28.8 along c, with a harmonic mean of 32.6.", "The mean plasma frequency is 1.95 eV for the majority spin and 0.19 eV for the minority spin, which add in squares. In these sums the two spins have 0.31 and 0.04 states per eV and atom, with root-mean-square velocities of 2.39 and 0.66 × 10⁵ m/s. With one relaxation time, the current's spin polarisation is 98%, in favour of the majority spin.", "A check of the slopes at some points suggests that the interpolation makes the plasma frequency about 4% too low.", "The remaining notes are on the crystal's structure and ground state.", "The magnetic order is undecided, since the lowest states are too close to rank with confidence."]}, "run_times": {"this_property": ["r²SCAN single point with band energies, 80 runs (28 atoms, 400 k-points, spin-polarised): from 74 s (bands at 30 k-points) to 3.3 min (bands at 199 k-points) on 16 vCPUs (AMD EPYC), summing to 3.2 h.", "BoltzTraP2, band interpolation and Boltzmann transport, 6 runs (28 atoms): from 8 s (42 bands, 30 irreducible k-points) to 88 s (43 bands, 2,844 irreducible k-points) on 4 vCPUs (Intel Xeon), summing to 2.4 min.", "BoltzTraP2, band interpolation and Boltzmann transport (28 atoms, 43 bands, 8,125 irreducible k-points): 7.5 min on 32 vCPUs (AMD EPYC).", "Together these used 56 vCPU-hours."]}}